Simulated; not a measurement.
{"formula": "Cs4PuF7", "space_group": "C2/m", "property": "relaxed structure and formation energy", "method": {"name": "r²SCAN+U (U = 1 eV on Pu)", "program": "dft", "known_error": "On 18 oxides and halides of Np and Pu in our tests, each left out of the fit of its elements' energies, it missed measured formation enthalpies by 0.04 eV per atom on average, but, partly against estimated enthalpies, it put some halides 0.05 to 0.27 too low."}, "notes": ["A learned potential took the relaxation's first steps, and DFT finished it. No distortion of lower symmetry was looked for, except any that an order of spins or orbitals brings, so the crystal may be unstable against one.", "The values with spin–orbit coupling rest on a further run, with no atom moved and the spins started along c. All the others leave it out.", "The hull is built from a list of measured and predicted phases of these elements, in the same method. Most of those were relaxed by a learned potential and then loosely by DFT, which in a few left the potential's cell as it was.", "The energies of the metals with a U, and of O₂, F₂ and Cl₂, each have a shift that is fitted to measured formation enthalpies.", "The density takes Pu's mass number as 244.", "A label such as Cs1 counts that element's sites, in the structure's order.", "The formation energy is relative to bcc Cs, Pu's fitted energy and F₂'s fitted energy.", "Our list of phases has no other structure of this formula, so none was compared.", "The moments on plutonium are the spins alone, without the orbital moment, which opposes the spin and is usually as large or larger. The real moments on plutonium, and their order, may be quite different, or they may vanish. With five 5f electrons plutonium's real moment is about 1 μB at most, and with six it is zero, so a larger spin here doesn't mean a larger real moment.", "Plutonium has no stable isotope, so this crystal is radioactive.", "The formation energy isn't corrected for spin–orbit coupling.", "In our tests on NpO₂ and PuO₂, the gap in r²SCAN+U was 0.9 to 1.4 eV too narrow (against the measured gaps in McCleskey et al., J. Appl. Phys. 113, 013515, 2013).", "With spin–orbit coupling a gap in r²SCAN+U is usually too narrow, so it needn't be nearer the real one than the gap without.", "r²SCAN+U can choose the wrong magnetic order, or give one to a crystal that really has none."], "caution": "Some of these results are doubtful; see the notes after them.", "values": {"formation_energy_eV_per_atom": -3.272, "energy_above_hull_meV_per_atom": 74, "band_gap_eV": 2.23, "gap_is_direct": false, "least_direct_gap_eV": 2.27, "density_g_per_cm3": 4.69, "volume_Å3_per_atom": 26.81, "magnetic_order": "ferromagnetic", "kind_of_order_is_decided_in_this_method": false, "net_moment_μB_per_formula_unit": 5.0, "band_gap_with_spin_orbit_eV": 1.91, "dimensions_of_bonding": 3, "is_polar": false, "nearest_neighbours_Å": {"Pu–F": 2.25, "Cs–F": 2.74}, "neighbours": {"Cs1": "6 F (3 at 2.84 to 2.99 and 3 at 3.36 to 3.70 Å) [1 more F at 4.23 Å]", "Cs2": "6 F (5 at 2.74 to 3.09 and 1 at 3.51 Å) [2 more F at 3.79 Å]", "Pu": "6 F (2 at 2.25, 2 at 2.28 and 2 at 2.32 Å) [PuF₆ octahedron]", "F1": "2 Pu at 2.32 Å (180° apart) and 2 Cs at 3.51 Å", "F2": "1 Pu at 2.25 Å and 2 Cs at 2.98 Å", "F3": "1 Pu at 2.28 Å and 4 Cs (2 at 3.09 and 2 at 3.36 Å)", "F4": "5 Cs (4 at 2.74 to 2.99 and 1 at 3.70 Å)"}, "shortest_distances_of_other_pairs_Å": {"Cs–Cs": 3.8}, "lowest_mixture_of_other_formulas": [{"formula": "Cs2PuF5", "space_group": "Pnma", "share_of_atoms": 0.667, "formation_energy_eV_per_atom": -3.586, "structure_is_from": "Alexandria"}, {"formula": "CsF", "space_group": "Fm-3m", "share_of_atoms": 0.333, "formation_energy_eV_per_atom": -2.867, "structure_is_from": "the Materials Project"}], "energy_above_that_mixture_meV_per_atom": 74}, "structure": {"cell": {"a": 21.975, "b": 4.641, "c": 6.653, "beta": 108.5}, "sites": [["Cs", "4i", 0.2973, 0, 0.8157], ["Cs", "4i", 0.4104, 0, 0.4586], ["Pu", "2a", 0, 0, 0], ["F", "2b", 0, 0.5, 0], ["F", "4i", 0.0466, 0, 0.7435], ["F", "4i", 0.0995, 0, 0.2463], ["F", "4i", 0.2812, 0, 0.2448]], "relaxed_in": "r²SCAN+U (U = 1 eV on Pu)", "before_relaxation": {"source": "a calculated one from the Alexandria database", "space_group": "C2/m", "cell": {"a": 22.213, "b": 4.607, "c": 6.912, "beta": 107.63}, "sites": [["Cs", "4i", 0.2984, 0, 0.8248], ["Cs", "4i", 0.4087, 0, 0.4536], ["Pu", "2a", 0, 0, 0], ["F", "2b", 0, 0.5, 0], ["F", "4i", 0.0483, 0, 0.7547], ["F", "4i", 0.097, 0, 0.2441], ["F", "4i", 0.2819, 0, 0.2349]]}}, "notes_on_the_results": {"notes": ["The lowest orders that were compared lie within 1 meV per magnetic atom of each other, so in this method the crystal would order only below about 10 K, if at all, unless other pairs of spins couple more strongly.", "Through its 6 F, Pu shares corners with 2 Pu (Pu–F–Pu 180°). That count leaves out Cs.", "The magnetic order is undecided, since the lowest states are too close to rank with confidence.", "Occupations of the f shells' natural orbitals, out of 1 for each spin, with U = 1 eV on Pu: Pu, majority 1.00, 0.99 × 4, 0.07, 0.06 and minority 0.05, 0.04, 0.03, 0.02 × 3, 0.00. These 5f orbitals are found without spin–orbit coupling, which would mix them, so the real states are combinations of them.", "The electrons with a U may settle in several states, and this is the lowest that a search found in this cell.", "The band gap is indirect, from the zone-boundary point k = (1, 0, −0.5) to the zone-boundary point k = (0.5, 0.5, 0). Both edges of the gap belong to the majority spin. The least direct gap within one spin lies at the zone-boundary point k = (0.5, 0.5, 0). Here k is in the reciprocal axes of the conventional cell."]}, "run_times": {"relaxation_and_ground_state": ["The learned potential PET-OMat, first guess at the structure, which DFT may not use (12 atoms): 7 s on 4 vCPUs (AMD EPYC).", "r²SCAN+U single point, 13 runs (spin-polarised): from 25 s (12 atoms, 15 k-points, light settings) to 80 s (24 atoms, 12 k-points, light settings) on 4 vCPUs (Intel Xeon), summing to 9.3 min.", "r²SCAN+U single point, 5 runs (spin-polarised): from 19 s (24 atoms, 18 k-points, light settings) to 72 s (24 atoms, 60 k-points) on 16 vCPUs (Intel Xeon), summing to 3.6 min.", "r²SCAN+U search for the lowest filling of the orbitals, 2 runs (12 atoms, 15 k-points, spin-polarised, light settings): 18 to 35 s each on 4 vCPUs (Intel Xeon).", "r²SCAN+U relaxation (12 atoms, 30 k-points, spin-polarised, 9 steps): 2.2 min on 16 vCPUs (Intel Xeon).", "r²SCAN+U single point with band energies, 2 runs (12 atoms, 120 k-points, spin-polarised): 43 s (bands at 28 k-points) and 68 s (bands at 67 k-points) on 16 vCPUs (Intel Xeon).", "r²SCAN+U single point with band energies (12 atoms, 25 k-points, bands at 18 k-points, spin-polarised): 75 s on 4 vCPUs (Intel Xeon).", "r²SCAN+U+SOC single point with band energies, 2 runs (12 atoms, 25 k-points): 98 s (bands at 18 k-points) and 3.4 min (with a search for the band edges over many further k-points) on 16 vCPUs.", "Together these used 4.2 vCPU-hours."]}}